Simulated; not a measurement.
{"formula": "Ag2CuFeF7", "space_group": "C2/c", "property": "orbital make-up of the electronic states", "method": {"name": "r²SCAN+U (U = 3 eV on Cu and 2.5 eV on Fe), with Löwdin's projections of the states", "program": "our DFT code", "known_error": "In our tests on eleven compounds of Cr to Ni, VASP's U, which acts on other orbitals than our DFT code's, gave the d states 1 to 9 points more of the valence edge, in one made the lowest empty state another band's, and moved the d states' centre up by up to 0.4 eV and the anion's p down by up to 0.6 in the five where those were compared, while another choice of orbitals often changes a share by 10 to 60% of itself."}, "notes": ["Our DFT code projects the states on free atoms' orbitals, made orthogonal by Löwdin's method, and our own script averages over energy, so counts and shares are approximate.", "A shell's centre is the mean energy of the middle 80% of its filled states, over all its element's atoms, and its marks are the means around their 10% and 90% points. Its count includes its share of the bonds, so a formally empty shell has one too.", "What a shell has below the lowest energy that is counted, as in the 2s bands of N, O and F, is left out, so its count can be short.", "Energies are from the valence-band top, and states are counted down to −12 eV. A shell may have gaps between its marks, so its centre is a mean and needn't be a level. Weight in a distant band can pull a mark far out, and the centre too.", "The U lowers the filled states of the shell that it acts on and raises the empty ones, so these figures depend on its size.", "The shares of the highest filled and the lowest empty state are means over any states that are degenerate with them. Those within 0.3 eV can differ, since a flatter band nearby can outweigh that state.", "The rest of the states lies in shells that aren't named, such as most elements' outer s, or in no orbital, as between the atoms. Most metals' empty p shells aren't projected on, so their neighbours' counts and shares take in part of that weight.", "The remaining notes are on the crystal's structure and ground state.", "In our tests on five chlorides and bromides, the gap in r²SCAN with a U was up to 1.5 eV too narrow. We have tested no fluoride, whose gap may be several eV too narrow.", "r²SCAN+U can choose the wrong magnetic order, or give one to a crystal that really has none.", "Where Cu is beyond divalent, the gap and the moments can be false: r²SCAN with a U gave both to LaCuO₃, whose films are paramagnetic metals (Wang et al., arXiv:2504.07369, 2025).", "With a U, an order of the d orbitals can distort a crystal far more than it really does."], "caution": "The crystal's structure or ground state is in some doubt; see the notes after the results.", "structure": {"cell": {"a": 12.622, "b": 7.488, "c": 7.543, "beta": 124.56}, "sites": [["Ag", "4a", 0, 0, 0], ["Ag", "4c", 0.25, 0.25, 0], ["Cu", "4d", 0.25, 0.25, 0.5], ["Fe", "4b", 0, 0.5, 0], ["F", "4e", 0, 0.5705, 0.25], ["F", "8f", 0.1167, 0.3083, 0.1528], ["F", "8f", 0.1411, 0.3363, 0.5957], ["F", "8f", 0.1577, 0.0316, 0.4231]], "relaxed_in": "r²SCAN+U (U = 3 eV on Cu and 2.5 eV on Fe)", "starting_structure": "a guess, made by putting other elements into another crystal's structure, and relaxing or resizing it with learned potentials"}, "values": {"filled_shells": {"Ag 4d": {"electrons_per_atom": 9.9, "centre_eV": -0.96, "lower_mark_eV": -2.4, "upper_mark_eV": -0.3}, "Cu 3d": {"electrons_per_atom": 9.1, "centre_eV": -3.82, "lower_mark_eV": -6.2, "upper_mark_eV": -2.0}, "Fe 3d": {"electrons_per_atom": 5.5, "centre_eV": -7.03, "lower_mark_eV": -8.5, "upper_mark_eV": -3.2}, "F 2p": {"electrons_per_atom": 5.7, "centre_eV": -4.35, "lower_mark_eV": -6.4, "upper_mark_eV": -2.5}}, "shares_within_0.3_eV_of_the_valence_band_top_percent": {"Ag 4d": 77, "F 2p": 19, "Cu 3d": 1, "the rest": 2}, "shares_within_0.3_eV_of_the_conduction_band_bottom_percent": {"Fe 3d": 69, "Cu 3d": 19, "F 2p": 10, "Ag 4d": 1, "the rest": 2}, "shares_of_the_highest_filled_state_percent": {"Ag 4d": 75, "F 2p": 22, "Cu 3d": 1, "the rest": 2}, "shares_of_the_lowest_empty_state_percent": {"Fe 3d": 62, "Cu 3d": 26, "F 2p": 8, "the rest": 4}}, "ground_state": {"method": "r²SCAN+U", "program": "our DFT code", "energy_above_hull_meV_per_atom": 7, "magnetic_order": "antiferromagnetic"}, "notes_on_the_results": {"notes": ["The remaining notes are on the crystal's structure and ground state.", "The crystal's relaxation began in space group Imma with 22 atoms in the primitive cell, and didn't keep that symmetry.", "The electrons with a U may settle in several states, and this is the lowest that a search found in this cell."]}, "run_times": {"this_property": ["Our DFT code, r²SCAN+U single point with density of states (22 atoms, 5×5×5 k-mesh, 11×11×11 k-mesh for the density of states, spin-polarised): 5.1 min on 16 vCPUs (AMD EPYC)."]}}